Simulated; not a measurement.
{"formula": "V6O11F", "space_group": "C2", "property": "electric field gradients and quadrupole couplings", "method": {"name": "r²SCAN+U (U = 1 eV on V)", "program": "dft", "known_error": "In our tests on 74 crystals, none a known magnet or with a U, 83 quadrupole couplings lay typically 10% from the measured ones, but small ones can be far off, and in four salts with nearly degenerate d orbitals Fe's Mössbauer splittings were mostly 1.6 to 3 times too large."}, "notes": ["The gradients are for atoms at rest. Vzz is the tensor's principal value of largest size. A coupling is the size of eQVzz/h, for the isotope's tabulated quadrupole moment Q (Stone, IAEA, INDC(NDS)-0833, 2021). A site's number counts its element's sites in the structure's order.", "The gradients are those of the magnetic state, whose order, uneven filling of the orbitals or slight distortion can give a site a gradient or an asymmetry that the structure's symmetry forbids. Where it makes a site's atoms differ, the largest is given. An NQR line leaves out the hyperfine field of that order, which would split it.", "The remaining notes are on the crystal's structure and ground state.", "r²SCAN+U can choose the wrong magnetic order, or give one to a crystal that really has none.", "A U can give moments to a compound with one d electron that really has none, as it does the metal SrVO₃, and VO₂, whose ions really pair."], "caution": "Some of these results are doubtful; see the notes after them.", "structure": {"cell": {"a": 8.672, "b": 6.391, "c": 6.935, "beta": 110.56}, "sites": [["V", "2a", 0, 0, 0], ["V", "2b", 0, 0.0384, 0.5], ["V", "4c", 0.1674, 0.539, 0.6691], ["V", "4c", 0.1797, 0.5371, 0.1832], ["O", "2a", 0, 0.7299, 0], ["O", "4c", 0.0629, 0.5322, 0.3603], ["O", "4c", 0.0979, 0.0369, 0.2961], ["O", "4c", 0.1648, 0.8352, 0.6629], ["O", "4c", 0.1675, 0.2344, 0.6638], ["O", "4c", 0.2353, 0.0329, 0.0337], ["F", "2a", 0, 0.3293, 0]], "relaxed_in": "r²SCAN+U (U = 1 eV on V)", "starting_structure": "a calculated one from the Alexandria database"}, "values": {"sites": {"V1": {"Vzz_1e21_V_per_m2": 8.66, "asymmetry": 0.45, "Vzz_axis": "along b (towards a neighbouring O)", "isotope": "51V", "quadrupole_coupling_size_MHz": 10.9, "highest_NQR_line_MHz": 2.29}, "V2": {"Vzz_1e21_V_per_m2": 4.47, "asymmetry": 0.24, "Vzz_axis": "towards a neighbouring O", "isotope": "51V", "quadrupole_coupling_size_MHz": 5.62, "highest_NQR_line_MHz": 1.2}, "V3": {"Vzz_1e21_V_per_m2": 6.1, "asymmetry": 0.17, "Vzz_axis": "towards a neighbouring O", "isotope": "51V", "quadrupole_coupling_size_MHz": 7.67, "highest_NQR_line_MHz": 1.64}, "V4": {"Vzz_1e21_V_per_m2": -1.91, "asymmetry": 0.13, "Vzz_axis": "towards a neighbouring O", "isotope": "51V", "quadrupole_coupling_size_MHz": 2.4, "highest_NQR_line_MHz": 0.514}, "O1": {"Vzz_1e21_V_per_m2": -2.42, "asymmetry": 0.01, "isotope": "17O", "quadrupole_coupling_size_MHz": 1.5, "highest_NQR_line_MHz": 0.449}, "O2": {"Vzz_1e21_V_per_m2": -1.73, "asymmetry": 0.65, "isotope": "17O", "quadrupole_coupling_size_MHz": 1.07, "highest_NQR_line_MHz": 0.3}, "O3": {"Vzz_1e21_V_per_m2": -2.09, "asymmetry": 0.55, "isotope": "17O", "quadrupole_coupling_size_MHz": 1.29, "highest_NQR_line_MHz": 0.368}, "O4": {"Vzz_1e21_V_per_m2": -2.08, "asymmetry": 0.94, "isotope": "17O", "quadrupole_coupling_size_MHz": 1.29, "highest_NQR_line_MHz": 0.344}, "O5": {"Vzz_1e21_V_per_m2": -2.12, "asymmetry": 0.93, "isotope": "17O", "quadrupole_coupling_size_MHz": 1.31, "highest_NQR_line_MHz": 0.351}, "O6": {"Vzz_1e21_V_per_m2": -2.1, "asymmetry": 0.62, "isotope": "17O", "quadrupole_coupling_size_MHz": 1.3, "highest_NQR_line_MHz": 0.367}, "F": {"Vzz_1e21_V_per_m2": -8.01, "asymmetry": 0.27}}}, "ground_state": {"method": "r²SCAN+U", "program": "dft", "energy_above_hull_meV_per_atom": 6, "magnetic_order": "ferromagnetic"}, "notes_on_the_results": {"notes": ["By Löwdin's projections, V1's d orbitals hold 3.14 electrons, and dxy + dx²−y² − (dxz + dyz)/2 − dz² is +0.53, with z along the axis of Vzz; V2's d orbitals hold 3.14 electrons, and dxy + dx²−y² − (dxz + dyz)/2 − dz² is +0.52, with z along the axis of Vzz; V3's d orbitals hold 3.15 electrons, and dxy + dx²−y² − (dxz + dyz)/2 − dz² is +0.50, with z along the axis of Vzz. These counts move charge from anions to cations, so they compare only between sites with like neighbours, and to about 0.03 electron. A positive imbalance makes Vzz more positive, but uneven p orbitals, which aren't counted, often outweigh it.", "At O1, O2, O3, O4, O5, O6 and F, a coarser mesh of k-points may change the gradient by up to a quarter, or by 0.04 × 10²¹ V/m² where it is small.", "Where the asymmetry is near 1, Vzz's sign and axis say little.", "The remaining notes are on the crystal's structure and ground state.", "The electrons with a U may settle in several states, and this is the lowest that a search found in this cell.", "The ground state's Fermi level lies about 0.3 eV above a gap of about 0.4 eV, with 1 electron between them for every 18 atoms.", "The crystal comes out as a metal with its U, which suits insulators: a U favours moments, and an order of charges or orbitals that would open a gap can be missed."]}, "run_times": {"this_property": ["r²SCAN+U single point with electric field gradients, 2 runs (18 atoms, spin-polarised): 95 s (486 k-points) and 4.0 min (1,152 k-points) on 16 vCPUs (AMD EPYC).", "r²SCAN+U single point (18 atoms, 480 k-points, spin-polarised): 1.9 min on 16 vCPUs (AMD EPYC).", "Together these used 2.0 vCPU-hours."]}}